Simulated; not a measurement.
{"formula": "LaCuO3", "space_group": "P2_1/c", "property": "relaxed structure and formation energy", "method": {"name": "r²SCAN", "program": "dft", "known_error": "On oxides and halides in our tests, it missed measured formation enthalpies by 0.07 eV per atom and volumes by 1% on average. Its competing phases and elements may have used any of our builds. Put on one zero, their energies agreed within 0.13 meV per atom in nine of ten, but about one magnetic run in fifty ended in another state."}, "notes": ["A learned potential took the relaxation's first steps, and DFT finished it. No distortion of lower symmetry was looked for, except any that an order of spins or orbitals brings, so the crystal may be unstable against one.", "The hull is built from a list of measured and predicted phases of these elements, in the same method. Most of those were relaxed by a learned potential and then loosely by DFT, which in a few left the potential's cell as it was.", "In our tests the cohesive energies of 22 transition metals missed by 0.4 eV per atom on average, and a compound carries its elements' errors in proportion.", "A label such as O1 counts that element's sites, in the structure's order.", "The formation energy is relative to double hcp La, fcc Cu and O₂ molecules.", "In our tests on oxides and fluorides of Cu or Ag that is beyond divalent, the gap in r²SCAN was typically 45 to 65% narrower than HSE06's, which may itself be too wide."], "structure": {"cell": {"a": 7.138, "b": 4.978, "c": 9.357, "beta": 115.57}, "sites": [["La", "4e", 0.2179, 0.2389, 0.1317], ["Cu", "4e", 0.4098, 0.7199, 0.0313], ["O", "4e", 0.1491, 0.7231, 0.5166], ["O", "4e", 0.3218, 0.0983, 0.4197], ["O", "4e", 0.4794, 0.0011, 0.8344]], "relaxed_in": "r²SCAN", "before_relaxation": {"source": "a calculated one from the Alexandria database", "space_group": "P2_1/c", "cell": {"a": 7.197, "b": 5.077, "c": 9.409, "beta": 116.33}, "sites": [["La", "4e", 0.2193, 0.2327, 0.1283], ["Cu", "4e", 0.4081, 0.7187, 0.0302], ["O", "4e", 0.1446, 0.7199, 0.5115], ["O", "4e", 0.3196, 0.0998, 0.4181], ["O", "4e", 0.4779, 0.006, 0.8311]]}}, "values": {"formation_energy_eV_per_atom": -2.136, "energy_above_hull_meV_per_atom": 130, "cohesive_energy_eV_per_atom": 5.41, "band_gap_eV": 1.22, "gap_is_direct": false, "least_direct_gap_eV": 1.25, "density_g_per_cm3": 5.55, "volume_Å3_per_atom": 15.0, "magnetic_order": "none", "dimensions_of_bonding": 3, "is_polar": false, "nearest_neighbours_Å": {"Cu–O": 1.81, "La–O": 2.37}, "neighbours": {"La": "7 O at 2.37 to 2.85 Å", "Cu": "5 O (4 at 1.81 to 1.87 and 1 at 2.53 Å) [CuO₄ square, angles 86 to 93°; 1 more O at 2.88 Å]", "O1": "1 Cu at 1.83 Å and 3 La (1 at 2.38, 1 at 2.50 and 1 at 2.85 Å)", "O2": "2 Cu at 1.85 and 1.87 Å (94° apart) and 2 La at 2.53 and 2.56 Å", "O3": "2 Cu at 1.81 and 2.53 Å and 2 La at 2.37 and 2.39 Å"}, "shortest_distances_of_other_pairs_Å": {"Cu–Cu": 2.73, "La–Cu": 3.1, "La–La": 3.85}, "lowest_mixture_of_other_formulas": [{"formula": "LaCu2O4", "space_group": "C2/c", "share_of_atoms": 0.7, "formation_energy_eV_per_atom": -1.852, "structure_is_from": "the Materials Project"}, {"formula": "La2O2(O2)", "space_group": "C2/m", "share_of_atoms": 0.3, "formation_energy_eV_per_atom": -3.141, "structure_is_by_analogy": true}], "energy_above_that_mixture_meV_per_atom": 103}, "measured": ["Measured on LaCuO3 (P4/mmm): volume 11.59 Å³/atom (diffraction)."], "notes_on_the_results": {"notes": ["Through its 7 O, La shares edges with 2 La and 4 Cu, and corners with 6 La and 3 Cu. Through its 5 O, Cu shares edges with 4 La and 2 Cu, and corners with 3 La.", "The crystal lies 130 meV per atom above another structure of this formula, a measured one (COD 1551940) in space group R-3c. That structure has a formation energy of −2.266 eV per atom and 11.5 Å³ per atom, and is listed with 10 atoms in its primitive cell. On its own mesh of k-points, that structure's gap is 0.5 eV in r²SCAN (a full calculation may find another magnetic order, and a gap that differs by about 1 eV).", "No lower state came from starting with parallel or opposed spins.", "The band gap is indirect, from a point near k = (0.17, 0.3, 0) to the zone-boundary point k = (0.5, 0, 0). The least direct gap lies at a point near k = (0.23, 0.32, 0.03). Here k is in the reciprocal axes of the conventional cell."]}, "run_times": {"relaxation_and_ground_state": ["The learned potential PET-MAD, first guess at the structure, which DFT may not use (20 atoms): 15 s on 4 vCPUs (AMD EPYC).", "r²SCAN single point, 3 runs (20 atoms): from 12 s (24 k-points, light settings) to 33 s (36 k-points, spin-polarised) on 4 vCPUs (Intel Xeon), summing to 71 s.", "r²SCAN single point (20 atoms, 120 k-points): 18 s on 16 vCPUs (Intel Xeon).", "r²SCAN relaxation (20 atoms, 36 k-points, 5 steps): 12 s on 16 vCPUs (Intel Xeon).", "r²SCAN single point with band energies, 2 runs (20 atoms, 36 k-points): 12 s (bands at 31 k-points) and 18 s (bands at 94 k-points) on 16 vCPUs (Intel Xeon).", "r²SCAN single point with band energies (20 atoms, 36 k-points, bands at 10 k-points): 20 s on 4 vCPUs (Intel Xeon).", "Together these used 23 vCPU-minutes."]}}